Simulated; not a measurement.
{"formula": "La3NiGa3", "space_group": "C2/m", "property": "plasma frequency and Fermi velocity", "method": {"name": "r²SCAN", "program": "The DFT code and BoltzTraP2 26.3.1", "known_error": "In our tests on 28 metals, its plasma frequencies missed the measured ones by 13% in the median and were mostly too high, most of all in the magnets Fe and FeSn, at 1.7 and 2.6 times the measured."}, "notes": ["BoltzTraP2 interpolated the bands from 1256 irreducible k-points. The sums over the Fermi surface are at 300 K, without spin–orbit coupling. The plasma frequency is Drude's, unscreened. All electrons are taken to have one mean free path λ, which isn't calculated. Correlations that make electrons heavier are left out."], "values": {"plasma_frequency_eV": 2.16, "rms_fermi_velocity_1e5_m_per_s": 2.39, "resistivity_times_mean_free_path_1e-16_ohm_m2": 27.5, "lowest_plasma_frequency_eV": 1.93, "highest_plasma_frequency_eV": 2.27, "resistivity_times_mean_free_path_along_best_axis_1e-16_ohm_m2": 24.6, "resistivity_times_mean_free_path_along_worst_axis_1e-16_ohm_m2": 33.1}, "structure": {"cell": {"a": 11.415, "b": 4.383, "c": 14.589, "beta": 108.75}, "sites": [["La", "4i", 0.0263, 0, 0.3903], ["La", "4i", 0.1078, 0, 0.9174], ["La", "4i", 0.2392, 0, 0.2364], ["Ni", "4i", 0.2621, 0, 0.6086], ["Ga", "4i", 0.3247, 0, 0.46], ["Ga", "4i", 0.4005, 0, 0.9254], ["Ga", "4i", 0.4577, 0, 0.7611]], "relaxed_in": "r²SCAN", "starting_structure": "a calculated one from the Alexandria database"}, "ground_state": {"method": "r²SCAN", "program": "dft", "energy_above_hull_meV_per_atom": 58, "magnetic_order": "none"}, "notes_on_the_results": {"notes": ["The plasma frequency is 2.27 eV at 4° from the normal to the bc plane, 2.25 along b and 1.93 at 4° from c, with a root mean square of 2.16. On their own k-mesh, these sums have 0.77 states per eV and atom at the Fermi level.", "The resistivity times λ is 24.6 × 10⁻¹⁶ Ω m² along b, 26.3 at 4° from the normal to the bc plane and 33.1 at 4° from c, with a harmonic mean of 27.5."]}, "run_times": {"this_property": ["r²SCAN single point with band energies, 7 runs (14 atoms, 144 k-points): from 20 s (bands at 82 k-points) to 2.0 min (bands at 1,256 k-points) on 16 vCPUs, summing to 6.8 min.", "BoltzTraP2, band interpolation and Boltzmann transport, 4 runs (14 atoms, 12 bands): from 3 s (198 irreducible k-points) to 8 s (1,256 irreducible k-points) on 4 vCPUs (Intel Xeon), summing to 23 s.", "Together these used 1.8 vCPU-hours."]}}